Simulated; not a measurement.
{"material": "amorphous Si₉₁Mg₉ oxide", "family": "silicate, aluminate and oxynitride glasses", "design": {"Al": 0, "Mg": 9, "Sr": 0, "La": 0, "Y": 0, "Sc": 0, "Ta": 0, "Ti": 0, "nitrogen": 0}, "nominal_atomic_percent": {"Si": 31.27, "Mg": 3.09, "O": 65.64}, "method": "A learned potential (a NEP fitted to r²SCAN) cooled 16 melts of about 400 atoms from 4146 K at 7 K/ps in LAMMPS. Anions were kept from pairing in the melts, and any percentage of N in the name is of the anions. The densities and neighbours are the potential's, at 300 K, over the 16 that stayed amorphous. The mean coordination counts the anions around a cation, which lie within 2.7 Å of Mg and 2.1 Å of Si. The neighbours are counted in the same way. The rest are means over small cells, which the potential quenched faster. r²SCAN in the DFT code relaxed the atoms without spin, in a cell whose volume the potential had set, and HSE06 was run on the result. A gap lies between a cell's highest filled and lowest empty levels at Γ, so tail and defect states count. The formation energy is from the elements' crystals and O₂ and N₂ molecules, with no correction. The quench is many orders of magnitude faster than any real melt's, and the glass has no hydrogen or pores, so a deposited film may be denser or lighter. This composition may crystallise or unmix when it is really melted.", "check_against_measurements": {"summary": "This method's density was compared with 56 measurements on bulk silicate, aluminate and oxynitride glasses, of which 23 were new after the potential's last refit. It was 4% low on average and 11% low at worst, in the only glass with Ta, and a change between two glasses was off by 3.7% (root mean square). Only one glass had Ti, and every one with nitrogen also had Mg, Sr, Sc, Y or La. The number density is the same quantity over the known mean mass, so it has the same errors. No deposited film was compared, and nor was any gap, formation energy or coordination number.", "properties": {"density": {"bar": "met", "least_change_taken_as_resolved": "8%"}, "number density": {"bar": "met", "least_change_taken_as_resolved": "8%"}}}, "density_g_per_cm3": {"mean": 2.254, "standard_error": 0.009}, "atoms_per_nm3": {"mean": 67.755, "standard_error": 0.262}, "mean_coordination": {"mean": 4.035, "standard_error": 0.006}, "formation_energy_ev_per_atom": {"mean": -2.875, "standard_error": 0.005}, "r2scan_gap_ev": {"mean": 4.794, "standard_error": 0.093}, "hse06_gap_ev": {"mean": 5.868, "standard_error": 0.115}, "each_glass_density_g_per_cm3": [2.272, 2.251, 2.221, 2.235, 2.284, 2.26, 2.214, 2.233, 2.297, 2.206, 2.304, 2.255, 2.228, 2.272, 2.32, 2.216], "neighbours": {"Mg": {"O": {"number": 4.364, "distance_angstrom": 2.085}}, "Si": {"O": {"number": 4.003, "distance_angstrom": 1.625}}}, "small_cells": {"asked": 6, "relaxed": 6, "with_hse06": 6, "whose_relaxation_ended_early": 0, "with_crystalline_order": 0}, "run_times": ["a learned potential's quench at 7 K/ps in LAMMPS, 4 melts to a run, 4 runs (399 to 401 atoms): 4,793 to 4,873 s each on 4 vCPUs (AMD EPYC).", "a learned potential's quench of 6 small cells in LAMMPS (79 atoms): 282 s on 4 vCPUs (AMD EPYC).", "r²SCAN relaxation, 6 runs (79 to 81 atoms): 19 to 45 s each on 16 vCPUs (AMD EPYC, Intel Xeon).", "r²SCAN single point, 6 runs (79 to 81 atoms): 5 to 12 s each on 16 vCPUs (AMD EPYC).", "HSE06 single point, 6 runs (79 to 81 atoms): 13 to 23 s each on 16 vCPUs (AMD EPYC, Intel Xeon)."]}